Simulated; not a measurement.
{"formula": "C16H20N6O8Zn", "space_group": "P-1", "property": "electric field gradients and quadrupole couplings", "method": {"name": "r²SCAN+rVV10", "program": "dft", "known_error": "In our tests on 74 crystals, 83 quadrupole couplings of various elements lay typically 10% from the measured ones, and within 25% four times in five, though small ones can be far off."}, "notes": ["The gradients are for atoms at rest. Vzz is the tensor's principal value of largest size. A coupling is the size of eQVzz/h, for the isotope's tabulated quadrupole moment Q (Stone, IAEA, INDC(NDS)-0833, 2021). A site's number counts its element's sites in the structure's order.", "Our tests had no ²H, and no ¹⁴N in a molecule. Where water or a CH₃, NH₃ or NH₄ group turns, a measured coupling is an average, and can be far smaller.", "The remaining notes are on the crystal's structure and ground state.", "In a crystal of molecules, the gap in r²SCAN+rVV10 was typically 35 to 45% narrower than by G₀W₀ in our tests."], "caution": "Some of these results are doubtful; see the notes after them.", "structure": {"cell": {"a": 7.399, "b": 7.495, "c": 8.619, "alpha": 84.87, "beta": 72.45, "gamma": 69.47}, "sites": [["Zn", "1a", 0, 0, 0], ["C", "2i", 0.0621, 0.2422, 0.4399], ["C", "2i", 0.1059, 0.6549, 0.4416], ["C", "2i", 0.1376, 0.7126, 0.2788], ["C", "2i", 0.15, 0.0225, 0.6475], ["C", "2i", 0.1942, 0.0753, 0.4847], ["C", "2i", 0.2753, 0.8411, 0.6953], ["C", "2i", 0.3144, 0.5955, 0.1508], ["C", "2i", 0.3702, 0.9512, 0.3691], ["O", "2i", 0.1762, 0.4509, 0.7978], ["O", "2i", 0.224, 0.7886, 0.8442], ["O", "2i", 0.2189, 0.1317, 0.0017], ["O", "2i", 0.4244, 0.9881, 0.22], ["N", "2i", 0.0106, 0.872, 0.2358], ["N", "2i", 0.4339, 0.7295, 0.5872], ["N", "2i", 0.4743, 0.7902, 0.4305], ["H", "2i", 0.0898, 0.2884, 0.3147], ["H", "2i", 0.1651, 0.3725, 0.894], ["H", "2i", 0.1959, 0.5647, 0.8277], ["H", "2i", 0.217, 0.5285, 0.4705], ["H", "2i", 0.2701, 0.0935, 0.0972], ["H", "2i", 0.2653, 0.5114, 0.0849], ["H", "2i", 0.3793, 0.6852, 0.0616], ["H", "2i", 0.3447, 0.0865, 0.9105], ["H", "2i", 0.4013, 0.3046, 0.6494], ["H", "2i", 0.4267, 0.4968, 0.2041]], "relaxed_in": "r²SCAN+rVV10", "starting_structure": "a measured one from the Crystallography Open Database"}, "values": {"sites": {"Zn": {"Vzz_1e21_V_per_m2": -4.12, "asymmetry": 0.49, "isotope": "67Zn", "quadrupole_coupling_size_MHz": 12.2, "highest_NQR_line_MHz": 3.5}, "C1": {"Vzz_1e21_V_per_m2": 4.1, "asymmetry": 0.14}, "C2": {"Vzz_1e21_V_per_m2": 3.14, "asymmetry": 0.18}, "C3": {"Vzz_1e21_V_per_m2": 3.83, "asymmetry": 0.63}, "C4": {"Vzz_1e21_V_per_m2": 2.58, "asymmetry": 0.8}, "C5": {"Vzz_1e21_V_per_m2": 2.16, "asymmetry": 0.33}, "C6": {"Vzz_1e21_V_per_m2": 2.0, "asymmetry": 0.59}, "C7": {"Vzz_1e21_V_per_m2": -1.02, "asymmetry": 0.96}, "C8": {"Vzz_1e21_V_per_m2": 2.42, "asymmetry": 0.77}, "O1": {"Vzz_1e21_V_per_m2": -13.4, "asymmetry": 0.84, "isotope": "17O", "quadrupole_coupling_size_MHz": 8.32, "highest_NQR_line_MHz": 2.26}, "O2": {"Vzz_1e21_V_per_m2": 12.5, "asymmetry": 0.53, "isotope": "17O", "quadrupole_coupling_size_MHz": 7.76, "highest_NQR_line_MHz": 2.22}, "O3": {"Vzz_1e21_V_per_m2": -11.5, "asymmetry": 0.79, "isotope": "17O", "quadrupole_coupling_size_MHz": 7.1, "highest_NQR_line_MHz": 1.94}, "O4": {"Vzz_1e21_V_per_m2": 12.1, "asymmetry": 0.9, "isotope": "17O", "quadrupole_coupling_size_MHz": 7.51, "highest_NQR_line_MHz": 2.02}, "N1": {"Vzz_1e21_V_per_m2": -6.72, "asymmetry": 0.05, "Vzz_axis": "at 58° to its shortest bond (to C)", "isotope": "14N", "quadrupole_coupling_size_MHz": 3.32, "highest_NQR_line_MHz": 2.53}, "N2": {"Vzz_1e21_V_per_m2": 8.96, "asymmetry": 0.95, "Vzz_axis": "at 49° to its shortest bond (to C)", "isotope": "14N", "quadrupole_coupling_size_MHz": 4.43, "highest_NQR_line_MHz": 4.37}, "N3": {"Vzz_1e21_V_per_m2": 6.23, "asymmetry": 0.92, "Vzz_axis": "towards a neighbouring N", "isotope": "14N", "quadrupole_coupling_size_MHz": 3.08, "highest_NQR_line_MHz": 3.02}, "H1": {"Vzz_1e21_V_per_m2": 2.79, "asymmetry": 0.02, "isotope": "2H", "quadrupole_coupling_size_MHz": 0.193, "highest_NQR_line_MHz": 0.146}, "H2": {"Vzz_1e21_V_per_m2": 3.81, "asymmetry": 0.11, "isotope": "2H", "quadrupole_coupling_size_MHz": 0.263, "highest_NQR_line_MHz": 0.205}, "H3": {"Vzz_1e21_V_per_m2": 3.39, "asymmetry": 0.14, "isotope": "2H", "quadrupole_coupling_size_MHz": 0.234, "highest_NQR_line_MHz": 0.184}, "H4": {"Vzz_1e21_V_per_m2": 2.81, "asymmetry": 0.05, "isotope": "2H", "quadrupole_coupling_size_MHz": 0.194, "highest_NQR_line_MHz": 0.148}, "H5": {"Vzz_1e21_V_per_m2": 3.23, "asymmetry": 0.12, "isotope": "2H", "quadrupole_coupling_size_MHz": 0.223, "highest_NQR_line_MHz": 0.175}, "H6": {"Vzz_1e21_V_per_m2": 2.79, "asymmetry": 0.03, "isotope": "2H", "quadrupole_coupling_size_MHz": 0.193, "highest_NQR_line_MHz": 0.146}, "H7": {"Vzz_1e21_V_per_m2": 2.79, "asymmetry": 0.06, "isotope": "2H", "quadrupole_coupling_size_MHz": 0.193, "highest_NQR_line_MHz": 0.147}, "H8": {"Vzz_1e21_V_per_m2": 2.96, "asymmetry": 0.15, "isotope": "2H", "quadrupole_coupling_size_MHz": 0.205, "highest_NQR_line_MHz": 0.161}, "H9": {"Vzz_1e21_V_per_m2": 2.52, "asymmetry": 0.22, "isotope": "2H", "quadrupole_coupling_size_MHz": 0.174, "highest_NQR_line_MHz": 0.14}, "H10": {"Vzz_1e21_V_per_m2": 2.7, "asymmetry": 0.04, "isotope": "2H", "quadrupole_coupling_size_MHz": 0.187, "highest_NQR_line_MHz": 0.142}}}, "ground_state": {"method": "r²SCAN+rVV10", "program": "dft", "energy_above_hull_meV_per_atom": 169, "magnetic_order": "none"}, "notes_on_the_results": {"notes": ["By Löwdin's projections, N1's p orbital along the axis of Vzz holds 1.58 electrons, and the two across it 1.20 each on average; N2's p orbital along the axis of Vzz holds 0.98 electrons, and the two across it 1.42 each on average; N3's p orbital along the axis of Vzz holds 1.08 electrons, and the two across it 1.41 each on average. These counts move charge from anions to cations, so they compare only between sites with like neighbours, and to about 0.03 electron. In our tests such counts followed large changes of a gradient, but not always those of about 10%.", "Where the asymmetry is near 1, Vzz's sign and axis say little.", "The remaining notes are on the crystal's structure and ground state.", "Its volume ends 7% smaller than in the measured structure from which it began. The calculation leaves out thermal and zero-point expansion."]}, "run_times": {"this_property": ["r²SCAN+rVV10 single point with electric field gradients (51 atoms, 100 k-points): 69 s on 16 vCPUs (Intel Xeon).", "r²SCAN+rVV10 single point (51 atoms, 100 k-points): 42 s on 16 vCPUs (AMD EPYC).", "Together these used 30 vCPU-minutes."]}}